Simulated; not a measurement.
{"formula": "Sc5Co2Zn", "space_group": "I4/mcm", "property": "orbital make-up of the electronic states", "method": {"name": "r²SCAN, with Löwdin's projections of the states", "program": "our DFT code", "known_error": "In our tests on 61 crystals, our DFT code and VASP agreed within 0.05 eV on a centre and 1 point on a share nine times in ten, but another choice of orbitals often changes a share by 10 to 60% of itself, and typically moves a centre by 0.1 eV, or by 0.3 for an early metal's d and 0.7 for a metal's p."}, "notes": ["Our DFT code projects the states on free atoms' orbitals, made orthogonal by Löwdin's method, and our own script averages over energy, so counts and shares are approximate.", "A shell's centre is the mean energy of the middle 80% of its filled states, over all its element's atoms, and its marks are the means around their 10% and 90% points. Its count includes its share of the bonds, so a formally empty shell has one too.", "In our tests against measurement (in arXiv:1505.05245 and arXiv:2007.11150), r²SCAN put the d states of Zn and Cd 1.6 to 3.2 eV too high.", "Energies are from the Fermi level, and states are counted down to −12 eV, or −17 for Sc 3d and Zn 3d. A shell may have gaps between its marks, so its centre is a mean and needn't be a level. Weight in a distant band can pull a mark far out, and the centre too.", "Densities of states are of both spins, and are converged to about 5%, except beside narrow peaks and in dips. Those at the Fermi level are averaged over about 0.1 eV, so beside a steep edge they take in its tail.", "The rest of the states lies in shells that aren't named, such as most elements' outer s, or in no orbital, as between the atoms. Most metals' empty p shells aren't projected on, so their neighbours' counts and shares take in part of that weight.", "The d shell of Sc is wide enough to take in part of the neighbours' states, so its weight in the filled states and at the Fermi level can be too high.", "The remaining notes are on the crystal's structure and ground state.", "r²SCAN puts the magnetic metals Cr, Fe and Co too low in energy beside many of their compounds, so one that has been made can seem unstable, most of all where that element is among its competing phases."], "caution": "The crystal's structure or ground state is in some doubt; see the notes after the results.", "values": {"filled_shells": {"Sc 3d": {"electrons_per_atom": 1.9, "centre_eV": -1.55, "lower_mark_eV": -3.3, "upper_mark_eV": -0.3}, "Co 3d": {"electrons_per_atom": 8.0, "centre_eV": -1.74, "lower_mark_eV": -2.5, "upper_mark_eV": -0.8}, "Zn 3d": {"electrons_per_atom": 9.9, "centre_eV": -7.22, "lower_mark_eV": -7.3, "upper_mark_eV": -7.2}}, "states_at_the_fermi_level_per_eV_per_atom": 0.67, "mean_states_per_eV_per_atom_in_ranges_from_the_fermi_level": {"−1.5 to 0 eV": 1.1, "−0.3 to 0 eV": 0.82, "0 to 0.3 eV": 0.93, "0 to 1.5 eV": 1.2}, "shares_at_the_fermi_level_percent": {"Sc 3d": 63, "Co 3d": 15, "the rest": 21}, "states_at_the_fermi_level_per_eV_per_atom_of_its_element": {"Sc 3d": 0.67, "Co 3d": 0.41, "Zn 3d": 0.008}}, "structure": {"cell": {"a": 7.087, "c": 11.939}, "sites": [["Sc", "4c", 0, 0, 0], ["Sc", "16l", 0.1597, 0.6597, 0.1386], ["Co", "8h", 0.3648, 0.8648, 0], ["Zn", "4a", 0, 0, 0.25]], "relaxed_in": "r²SCAN", "starting_structure": "a calculated one from the Alexandria database"}, "ground_state": {"method": "r²SCAN", "program": "our DFT code", "energy_above_hull_meV_per_atom": 74, "magnetic_order": "antiferromagnetic", "kind_of_order_is_decided_in_this_method": false}, "notes_on_the_results": {"notes": ["Within 1.5 eV of the Fermi level the density of states, per eV and atom and averaged over about 0.1 eV, is highest (1.77) at the upper end of that range. Within 1.5 eV of the Fermi level it is lowest (0.67) at the Fermi level.", "The remaining notes are on the crystal's structure and ground state.", "The magnetic order is undecided, since the lowest states are too close to rank with confidence. DFT often gives a metal weak moments that the real one lacks, so this one's may not be real."]}, "run_times": {"this_property": ["Our DFT code, r²SCAN single point with density of states (16 atoms, 6×6×6 k-mesh, 11×11×11 k-mesh for the density of states, spin-polarised): 4.0 min on 16 vCPUs (AMD EPYC)."]}}